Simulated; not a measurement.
{"material": "amorphous W₆₄Si₃₆", "nominal_atomic_percent": {"Si": 36.0, "W": 64.0}, "how_its_cells_were_made": "The learned potential PET-MAD-S 1.6 cooled 6 melts of about 100 atoms (starting temperature 2800 to 3200 K) at 31 to 35 K/ps, with its pressure corrected to DFT's, to 45% of their starting temperature, and then to 300 K in a few ps. VASP, in r²SCAN at one k-point, without spin, then relaxed each glass's atoms and volume at 0 K. So fast a quench leaves more disorder than a real glass has, and the composition may really crystallise or unmix.", "cell": "Number 3 of 6. One cell's values scatter about the glass's.", "atoms_in_the_cell": {"Si": 36, "W": 64}, "structure": {"method": "A learned potential's quench, relaxed in r²SCAN by VASP.", "cubic_cell_side_angstrom": 11.439, "positions_angstrom": {"Si": [[9.87, 5.67, 2.25], [9.35, 11.29, 3.28], [4.52, 6.21, 1.13], [1.23, 11.36, 0.37], [0.59, 9.05, 10.98], [2.03, 3.33, 8.5], [0.24, 3.15, 9.94], [3.74, 8.68, 4.33], [11.07, 3.16, 4.01], [7.81, 7.17, 5.36], [1.03, 6.38, 6.61], [4.37, 11.37, 8.86], [4.56, 2.49, 8.93], [1.48, 10.44, 6.99], [5.26, 6.81, 4.3], [10.6, 9.73, 7.17], [6.51, 3.02, 4.24], [11.29, 9.96, 3.81], [10.15, 2.79, 1.25], [1.72, 1.69, 4.57], [4.06, 8.49, 1.93], [0.76, 6.64, 10.51], [9.73, 7.48, 8.79], [8.77, 5.42, 9.97], [7.38, 4.27, 2.3], [3.71, 3.66, 5.38], [5.57, 9.49, 7.44], [8.13, 9.69, 0.02], [10.47, 2.39, 6.83], [10.38, 4.72, 6.37], [8.39, 0.97, 10.16], [1.13, 5.17, 1.62], [3.59, 3.12, 1.48], [8.94, 1.0, 5.39], [6.24, 10.96, 0.95], [7.06, 1.73, 8.38]], "W": [[8.85, 5.0, 4.41], [0.68, 8.33, 8.51], [2.83, 7.76, 11.32], [5.49, 2.21, 6.46], [4.77, 10.61, 2.95], [4.24, 1.71, 4.0], [2.17, 10.69, 4.52], [4.39, 8.73, 9.46], [8.72, 2.38, 3.23], [8.46, 0.62, 1.14], [6.13, 4.95, 5.8], [11.31, 0.34, 5.7], [1.83, 9.62, 2.05], [4.8, 6.18, 10.04], [5.17, 3.82, 11.29], [1.19, 3.63, 6.19], [7.65, 9.5, 2.53], [7.27, 7.49, 9.61], [10.72, 0.98, 10.81], [6.25, 9.04, 4.95], [9.31, 3.12, 8.96], [3.86, 10.7, 0.16], [2.73, 0.86, 2.1], [5.6, 6.94, 7.37], [6.98, 11.36, 6.65], [10.41, 9.88, 1.23], [6.94, 5.71, 0.3], [2.68, 6.54, 8.48], [9.01, 9.87, 5.24], [8.31, 5.75, 7.45], [10.24, 7.37, 6.23], [9.27, 0.29, 7.95], [5.98, 2.01, 1.89], [0.21, 7.46, 1.67], [2.01, 10.59, 9.43], [4.07, 4.52, 7.68], [5.87, 1.3, 10.63], [2.15, 3.81, 3.41], [0.05, 0.92, 2.57], [6.73, 10.47, 9.53], [8.12, 3.1, 6.36], [6.86, 0.35, 4.03], [2.34, 4.63, 10.56], [8.93, 7.46, 0.66], [3.28, 8.67, 6.91], [5.93, 8.44, 0.42], [2.68, 6.69, 2.86], [6.57, 4.26, 8.82], [11.23, 5.41, 8.61], [7.99, 3.2, 0.04], [9.78, 7.9, 3.56], [3.19, 6.07, 5.53], [1.19, 2.79, 0.8], [7.97, 8.78, 7.43], [7.34, 6.82, 2.79], [4.49, 11.03, 5.78], [0.57, 1.18, 8.35], [2.78, 1.57, 10.48], [10.67, 4.95, 0.04], [0.19, 5.64, 4.22], [4.9, 4.61, 3.06], [3.06, 1.44, 7.11], [9.86, 9.81, 9.69], [1.22, 8.03, 4.57]]}}, "density": {"method": "The volume that VASP's r²SCAN gave after the learned potential's quench.", "known_error": "Against 31 measured amorphous metals it was 3% high on average, and its root-mean-square error in a change was 9%.", "g_per_cm3": 14.2}, "resistivity": {"method": "Calculated by the Kubo–Greenwood formula, in r²SCAN without spin, by our plane-wave PAW DFT code, at 500 eV on a shifted 3×3×3 mesh. The formula's delta function is broadened to a half-width of 0.1 eV at 1/e of its height. The conductivity is averaged over the axes. The structure is VASP's relaxed one, with no thermal motion, so the temperature enters only by the Fermi function. Spin–orbit coupling, localisation beyond the cell, and a real sample's impurities, voids and surfaces are left out.", "known_error": "It narrowly missed our bar on 93 measured amorphous metals with under 40% of Mn, Fe and Co. It was about 10% low on average, and the root-mean-square error of the logarithm was 26% (32% among films), against 53% for one constant. By a split made afterwards, the 71 that are based on transition metals give 21% against 28%, with 83% of clearly different pairs in the right order, where our bar is 85%. All ten that measure over 300 µΩ cm came out at 0.4 to 0.7 of that. Only one of the 93 held nitrogen, and none was a boride or phosphide of an early transition metal.", "cautions": ["Some of these results are doubtful; see the notes after them."], "at_300_k_microohm_cm": 209.0, "at_other_broadenings_microohm_cm": {"0.05 eV": 220.0, "0.2 eV": 192.0, "0.4 eV": 172.0}, "notes_on_the_results": {"cautions": ["In this cell, the program found no broadening at which the conductivity is level at 300 K.", "The ten checked alloys that were calculated at over 200 µΩ cm came out at 0.5 to 1.4 of their measured values, and mostly too low."]}}, "density_of_states": {"method": "Our sums over the same levels, in r²SCAN without spin, by our plane-wave PAW DFT code, each broadened by exp(−x²/s²) with s = 0.15 eV, and counting both spins.", "known_error": "It wasn't checked against measurements. A measured Sommerfeld coefficient is larger than the bare one, by the electrons' coupling to vibrations and spins.", "at_the_fermi_level_per_ev_and_atom": 0.49}, "run_times": ["r²SCAN ground state and Kubo–Greenwood sums in our DFT code (100 atoms): 179 s on 16 vCPUs (AMD EPYC)."]}